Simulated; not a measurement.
{"formula": "K2BaNpSe4", "space_group": "P2/m", "property": "magnetic ordering temperature, exchange couplings and magnons", "method": {"name": "r²SCAN linear response, with a classical Monte Carlo", "program": "The DFT code and UppASD 6.0.2", "known_error": "Our tests had too few crystals with such spins to give its error."}, "notes": ["These values belong to the calculated collinear order, which may well not be the real one, and another order would have others.", "The spins are turned slightly, with all the electrons free to relax, and the energy is mapped on E = −Σ J e·e over pairs of unit vectors, so a positive J favours parallel spins.", "The response is on a k-mesh of 120 points, with 92 empty bands and a smearing of 0.05 eV.", "The Curie–Weiss temperature is much rougher than an ordering temperature, and can have the wrong sign where couplings compete.", "With the same couplings, quantum spins S would have mean-field and Curie–Weiss temperatures (S + 1)/S times as large as these classical ones.", "The remaining notes are on the crystal's structure and ground state.", "A partly filled 5f shell has several states in r²SCAN, and a calculation can end in one that is up to 0.1 eV per atom above the lowest, with another gap and another ranking of the magnetic orders.", "The ground state's moments on neptunium are the spins alone, without the orbital moments that spin–orbit coupling brings. The real moments on neptunium, and their order, may be quite different, or they may vanish.", "r²SCAN puts the filled 5f levels of neptunium too high and the empty ones too low, so the real gap may be much wider than r²SCAN's.", "r²SCAN+rVV10 can choose the wrong magnetic order, or give one to a crystal that really has none."], "caution": "Some of these results are doubtful; see the notes after them.", "structure": {"cell": {"a": 7.89, "b": 4.395, "c": 7.882, "beta": 108.5}, "sites": [["K", "1a", 0, 0, 0], ["K", "1e", 0.5, 0.5, 0], ["Ba", "1f", 0, 0.5, 0.5], ["Np", "1g", 0.5, 0, 0.5], ["Se", "2m", 0.2782, 0, 0.7161], ["Se", "2n", 0.2892, 0.5, 0.2915]], "relaxed_in": "r²SCAN+rVV10", "starting_structure": "a calculated one from the Alexandria database"}, "values": {"curie_temperature_K": null}, "ground_state": {"method": "r²SCAN+rVV10", "program": "dft", "energy_above_hull_meV_per_atom": 51, "magnetic_order": "ferromagnetic", "kind_of_order_is_decided_in_this_method": false}, "notes_on_the_results": {"notes": ["Because of the f moments of Np, none of the figures below is given as a value.", "In this calculation it is an insulator. Its spins are Np 3.00 μB, with what they induce around them. Spin–orbit coupling is left out, and the functional describes the f moments of Np badly, so what follows may be far from the truth.", "The chief couplings in meV, each with the first atom's number of such neighbours: Np–Np +6.59 (2 at 4.40 Å), −0.25 (2 at 8.79 Å), +0.15 (4 at 9.03 Å), −0.11 (4 at 9.03 Å).", "All of one atom's couplings add up to: Np +12.9 meV. The model fades them out between 7 and 14 Å, and each sum is of the faded ones, though the chief couplings are given whole.", "Cooled in UppASD, the model ends in another collinear order, 0.33 meV per spin below this order. That gain is 4.9% of the cooled state's energy. In that state the Np–Np pairs at 7.89 Å that are parallel in this order have a mean cosine of 0.00, and the Np–Np pairs at 9.03 Å that are parallel in this order have a mean cosine of 0.00.", "In a classical Monte Carlo (UppASD) the cooled state orders at 17 K, against 53 K in mean field. That state isn't the collinear order that was calculated. The Curie–Weiss temperature is +50 K for these classical spins.", "In our tests this response put near neighbours' couplings up to about 4 meV too far in favour of the order that it started from. With couplings as weak as these, that can decide whether the order is stable, and raise its temperature and its magnons' energies and speeds.", "The remaining notes are on the crystal's structure and ground state.", "The magnetic order is undecided, since the states that were compared may fill their orbitals differently."]}, "run_times": {"this_property": ["r²SCAN single point (8 atoms, 54 k-points, spin-polarised, light settings): 42 s on 4 vCPUs (Intel Xeon).", "r²SCAN single point with exchange couplings (8 atoms, 120 k-points, spin-polarised): 5.2 min on 16 vCPUs (Intel Xeon).", "UppASD, classical Heisenberg Monte Carlo temperature scan with the model's ground state (1 spin and 21 couplings per cell, supercells of some thousands of spins): 26 s on 16 vCPUs (AMD EPYC).", "Together these used 92 vCPU-minutes."]}}